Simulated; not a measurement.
{"material": "ZrO2 with La on 6.25% of the cation sites, Gd on 6.25% of the cation sites and compensating vacancies on 3.12% of the O sites, stress-free", "series": ["ZrO2 with 2 La on cation sites, 2 X on cation sites and 2 anion vacancies, in a cell of 32 formula units, stress-free: the element X changes", "Fluorite oxides with 2 La on cation sites, 2 Gd on cation sites and 2 anion vacancies, in a cell of 32 formula units, stress-free: the host changes", "ZrO2 with n La on cation sites, n Gd on cation sites and n anion vacancies, in a cell of 32 formula units, stress-free: the number n changes", "ZrO2 with 2 X on cation sites, 2 Gd on cation sites and 2 anion vacancies, in a cell of 32 formula units, stress-free: the element X changes"], "method": "Plane-wave PAW DFT in our DFT code, with static nuclei, in a neutral periodic cell of 32 formula units, Zr28La2Gd2O62. Structures were searched with the learned potential PET-MAD, which also proposed the steps, and relaxed on r²SCAN+rVV10's forces at the k-point (¼, ¼, ¼). Values in r²SCAN, PBEsol and LDA are each relaxed again in that functional, on its own lattice, and HSE06's are single points on the r²SCAN+rVV10 structures. Energies, gaps and charges are taken on four k-points that include Γ, after a search for lower electronic states, which also tries spin in the main method, and in the others if the gap is narrow. A gap is between the last filled and the first empty level there, a defect's included. The smooth cutoff is centred at 570 eV, or 510 eV in HSE06. The cell's edges are free and its angles held, but for the monoclinic phase's own. The polar phase's long axis is a, its polar and spacer layers alternate along b, and its polar axis is c. Space groups are those of the pure oxides. Each phase was tested for a plateau by relaxing its atoms further, towards 0.001 eV/Å, and then its cell if they moved, and any fall of over 0.5 meV per formula unit was kept. The cations are in one fixed quasi-random arrangement. The 4f shell of Gd is held in the core. Coordinations are Hoppe's effective ones, with their weighted bond lengths. PET-MAD tried each compensating vacancy or guest anion on each site in turn, separately in each stress-free phase. With several such vacancies that reaches only a few of their arrangements, so a phase's lowest one may lie several to tens of meV per formula unit under the one that is given. The search for the tetragonal phase leans against forms in which Hf and Zr lose their eighth bond, and of two searches for a sevenfold phase, one that keeps it whole is preferred to one that half collapses. Two cells' levels are lined up by the mean electrostatic potential at their O atoms. There is no vibrational, surface or interface energy.", "known_errors": ["The checks against measurements give mean differences, for r²SCAN+rVV10 unless another method is named. Our marks were set beforehand. A value's is in brackets, and changes between compositions or stresses have to be within 50% of their size, with 80% going the right way.", "The polar phase's lattice constants, against measured ones of HfO2 with Ce, Y or Zr and of ZrO2: 0.6% off on 16 values (mark 1%). This met our marks.", "The HSE06 gap, against a film of Hf0.5Zr0.5O2: 6% too high on 1 value (mark 10%). This met our marks.", "The tetragonal phase's energy over the monoclinic's at 0 K, against the heats of that change in hot HfO2 and ZrO2: 28% too high on 2 values (mark 30%); the change is 98% off. This missed our marks.", "Whether the dopants with which one lab found a high remanent polarisation (Y, La, Sr, Ba, Nd, Sm and Er) favour polar over monoclinic HfO2, at 6.25%, more than those with a low one (Al, Ga, In, Mg, Co and Ni): 42 of 42 pairs go the right way. This met our marks. The order within either group wasn't tested.", "Which way HfO2's phases move with more Y, Sr, Ba, Mg or Ce, against experiment: 5 of 6 go the right way. This met our marks. The wrong one is Mg's.", "Other dopants weren't checked, nor the effects of vacancies or strain.", "VASP's r²SCAN+rVV10 differs by 6% on 23 energies (of 36 meV per formula unit on average).", "In undoped crystals, on 33 energies (of 47 meV per formula unit on average), the differences from the RPA are 6% for r²SCAN+rVV10, 33% for r²SCAN, 13% for PBEsol, 35% for LDA and 50% for HSE06.", "A doped cell's stress-free phases are searched twice, the second time harder. So a lower form may remain.", "Another quasi-random arrangement of the dopants changed 84 energies between phases by 24% on average, and 28 meV per formula unit at most."], "doubts": ["Some of these results are doubtful; see the notes after them."], "energy_over_the_polar_phase_meV_per_formula_unit": {"monoclinic (P2₁/c)": {"r²SCAN+rVV10": -0.5, "r²SCAN": -13.7, "PBEsol": -14.3, "HSE06": -23.6, "methods_agree_on_the_sign": "too close to tell among these, but the polar phase isn't kept in LDA"}, "antipolar orthorhombic (Pbca)": {"r²SCAN+rVV10": 1.0, "r²SCAN": 1.9, "PBEsol": 2.3, "HSE06": 1.8, "methods_agree_on_the_sign": "too close to tell among these, but the polar phase isn't kept in LDA"}, "tetragonal (P4₂/nmc)": {"r²SCAN+rVV10": -33.7, "r²SCAN": -26.8, "PBEsol": -33.0, "HSE06": -27.3, "methods_agree_on_the_sign": "yes among these, but the polar phase isn't kept in LDA"}}, "lowest_of_these": {"r²SCAN+rVV10": "tetragonal", "r²SCAN": "tetragonal", "PBEsol": "tetragonal", "HSE06": "tetragonal"}, "r²SCAN+rVV10_over_the_polar_phase_in_two_other_quasi_random_arrangements_searched_once_meV_per_formula_unit": [{"monoclinic": -17.7, "antipolar": -16.5, "tetragonal": -52.7}, {"monoclinic": 0.1, "antipolar": -4.9, "tetragonal": -37.2}], "changes": {"from": "ZrO2, stress-free", "the monoclinic (P2₁/c) phase's energy over the polar phase's, in meV per formula unit": {"r²SCAN+rVV10": 33.7, "r²SCAN": 36.7, "PBEsol": 38.4, "HSE06": 39.1, "methods_agree_on_the_sign": "yes among these, but the polar phase isn't kept in LDA"}, "the antipolar orthorhombic (Pbca) phase's energy over the polar phase's, in meV per formula unit": {"r²SCAN+rVV10": 14.8, "r²SCAN": 11.9, "PBEsol": 13.5, "HSE06": 9.2, "methods_agree_on_the_sign": "yes among these, but the polar phase isn't kept in LDA"}, "the tetragonal (P4₂/nmc) phase's energy over the polar phase's, in meV per formula unit": {"r²SCAN+rVV10": -60.5, "r²SCAN": -57.2, "PBEsol": -59.0, "HSE06": -59.0, "methods_agree_on_the_sign": "yes among these, but the polar phase isn't kept in LDA"}, "the polar phase's gap, in eV": {"r²SCAN+rVV10": -0.3, "r²SCAN": -0.29, "PBEsol": -0.24, "HSE06": -0.32, "methods_agree_on_the_sign": "yes among these, but the polar phase isn't kept in LDA"}, "the polar phase's last filled and first empty levels, in eV": {"HSE06": [0.04, -0.28]}}, "phases": {"polar orthorhombic (Pca2₁)": {"search": "PET-MAD relaxed 259 starts, of which 171 kept this phase, and r²SCAN+rVV10 refined 18.", "r²SCAN+rVV10": {"a_b_c_A": [5.269, 5.135, 5.17], "volume_per_cation_site_A3": 34.96, "by_element": {"La": {"coordination": 6.9, "bond_A": 2.416, "bader_charge_e": 2.15}, "Zr": {"coordination": 6.5, "bond_A": 2.141, "bader_charge_e": 2.68}, "Gd": {"coordination": 7.0, "bond_A": 2.33, "bader_charge_e": 2.21}, "O": {"coordination": 3.3, "bond_A": 2.155, "bader_charge_e": -1.35}}, "mean_anion_shifts_from_fluorite_A": {"tetragonal_along_a": 0.293, "polar_along_c": 0.205, "antipolar_along_c": 0.193}, "rms_shift_from_the_pure_phase_A": 0.27}, "r²SCAN": {"a_b_c_A": [5.287, 5.145, 5.183]}, "PBEsol": {"a_b_c_A": [5.251, 5.123, 5.157]}, "gap_eV": {"r²SCAN+rVV10": 4.1, "r²SCAN": 4.11, "PBEsol": 3.63, "HSE06": 5.2}, "lowest_sites_found": [{"what": "anion vacancy", "bonded_sites": ["La", "Zr", "Zr"], "nearest_dopant_A": 2.1, "nearest_vacancy_A": 5.9}, {"what": "anion vacancy", "bonded_sites": ["Zr", "Zr", "Zr"], "nearest_dopant_A": 3.6, "nearest_vacancy_A": 5.9}]}, "monoclinic (P2₁/c)": {"search": "PET-MAD relaxed 203 starts, of which 171 kept this phase, and r²SCAN+rVV10 refined 18.", "r²SCAN+rVV10": {"a_b_c_A": [5.322, 5.179, 5.263], "angles_deg": [90.0, 90.0, 97.7], "volume_per_cation_site_A3": 35.94, "by_element": {"La": {"coordination": 7.0, "bond_A": 2.421, "bader_charge_e": 2.15}, "Zr": {"coordination": 6.5, "bond_A": 2.139, "bader_charge_e": 2.67}, "Gd": {"coordination": 6.1, "bond_A": 2.282, "bader_charge_e": 2.2}, "O": {"coordination": 3.3, "bond_A": 2.152, "bader_charge_e": -1.35}}}, "r²SCAN": {"a_b_c_A": [5.351, 5.204, 5.267], "angles_deg": [90.0, 90.0, 98.0]}, "PBEsol": {"a_b_c_A": [5.321, 5.183, 5.245], "angles_deg": [90.0, 90.0, 98.2]}, "LDA": {"a_b_c_A": [5.267, 5.137, 5.211], "angles_deg": [90.0, 90.0, 98.0]}, "gap_eV": {"r²SCAN+rVV10": 4.22, "r²SCAN": 4.22, "PBEsol": 3.72, "LDA": 3.71, "HSE06": 5.32}, "last_filled_and_first_empty_levels'_shifts_from_the_polar_phase_eV": {"HSE06": [-0.11, 0.01]}, "lowest_sites_found": [{"what": "anion vacancy", "bonded_sites": ["Gd", "Zr", "Zr"], "nearest_dopant_A": 2.1, "nearest_vacancy_A": 8.7}, {"what": "anion vacancy", "bonded_sites": ["Gd", "Zr", "Zr"], "nearest_dopant_A": 2.2, "nearest_vacancy_A": 8.7}]}, "antipolar orthorhombic (Pbca)": {"search": "PET-MAD relaxed 171 starts, of which 169 kept this phase, and r²SCAN+rVV10 refined 18.", "r²SCAN+rVV10": {"a_b_c_A": [5.269, 5.142, 5.156], "volume_per_cation_site_A3": 34.92, "by_element": {"La": {"coordination": 6.5, "bond_A": 2.397, "bader_charge_e": 2.15}, "Zr": {"coordination": 6.6, "bond_A": 2.145, "bader_charge_e": 2.68}, "Gd": {"coordination": 6.7, "bond_A": 2.322, "bader_charge_e": 2.21}, "O": {"coordination": 3.3, "bond_A": 2.157, "bader_charge_e": -1.35}}}, "r²SCAN": {"a_b_c_A": [5.281, 5.154, 5.171]}, "PBEsol": {"a_b_c_A": [5.255, 5.13, 5.144]}, "LDA": {"a_b_c_A": [5.213, 5.093, 5.103]}, "gap_eV": {"r²SCAN+rVV10": 4.28, "r²SCAN": 4.27, "PBEsol": 3.77, "LDA": 3.78, "HSE06": 5.38}, "last_filled_and_first_empty_levels'_shifts_from_the_polar_phase_eV": {"HSE06": [-0.1, 0.08]}, "lowest_sites_found": [{"what": "anion vacancy", "bonded_sites": ["La", "Zr", "Zr"], "nearest_dopant_A": 2.2, "nearest_vacancy_A": 5.8}, {"what": "anion vacancy", "bonded_sites": ["Zr", "Zr", "Zr"], "nearest_dopant_A": 3.6, "nearest_vacancy_A": 5.8}]}, "tetragonal (P4₂/nmc)": {"search": "PET-MAD relaxed 187 starts, of which 184 kept this phase, and r²SCAN+rVV10 refined 18.", "r²SCAN+rVV10": {"a_b_c_A": [5.195, 5.146, 5.146], "volume_per_cation_site_A3": 34.39, "by_element": {"La": {"coordination": 7.8, "bond_A": 2.438, "bader_charge_e": 2.15}, "Zr": {"coordination": 6.8, "bond_A": 2.158, "bader_charge_e": 2.69}, "Gd": {"coordination": 7.5, "bond_A": 2.359, "bader_charge_e": 2.22}, "O": {"coordination": 3.4, "bond_A": 2.175, "bader_charge_e": -1.35}}, "rms_shift_from_the_pure_phase_A": 0.26, "share_of_Hf_and_Zr_with_eight_bonds_of_those_that_vacancies_allow": 0.81}, "r²SCAN": {"a_b_c_A": [5.219, 5.158, 5.156]}, "PBEsol": {"a_b_c_A": [5.172, 5.133, 5.133]}, "LDA": {"a_b_c_A": [5.122, 5.094, 5.092]}, "gap_eV": {"r²SCAN+rVV10": 4.37, "r²SCAN": 4.39, "PBEsol": 3.87, "LDA": 3.89, "HSE06": 5.51}, "last_filled_and_first_empty_levels'_shifts_from_the_polar_phase_eV": {"HSE06": [-0.1, 0.21]}, "lowest_sites_found": [{"what": "anion vacancy", "bonded_sites": ["Zr", "Zr", "Zr", "Zr"], "nearest_dopant_A": 4.1, "nearest_vacancy_A": 6.1}, {"what": "anion vacancy", "bonded_sites": ["Zr", "Zr", "Zr", "Zr"], "nearest_dopant_A": 4.1, "nearest_vacancy_A": 6.1}]}, "non-polar orthorhombic (Pbcn)": {"search": "PET-MAD relaxed 387 starts, of which 0 kept this phase, and r²SCAN+rVV10 refined 2.", "not_found": "In r²SCAN+rVV10 it relaxed to a structure nearer to the tetragonal phase. It ended 0.35 Å rms from the pure tetragonal phase, with 4 atoms over 0.7 Å from its sites, and 15% of the way to the antipolar phase. That end lies at -4.3 meV per formula unit from the polar phase."}}, "r²SCAN+rVV10_structure_of_the_polar_phase": {"cell_A": [[10.538, 0.0, 0.0], [0.0, 10.269, 0.0], [0.0, 0.0, 10.339]], "fractional_positions": {"La": "0.0138 0.9938 0.0094; 0.4967 0.4969 0.5082", "Zr": "0.0066 0.0010 0.5001; 0.9866 0.2479 0.2473; 0.9844 0.2371 0.7535; 0.0134 0.5049 0.9999; 0.0180 0.5094 0.4986; 0.9895 0.7379 0.2455; 0.9813 0.7393 0.7444; 0.2403 0.0240 0.2736; 0.2349 0.0053 0.7467; 0.2637 0.2408 0.9984; 0.2405 0.2482 0.5221; 0.2345 0.5076 0.7496; 0.2592 0.7312 0.9875; 0.2507 0.7473 0.5131; 0.5177 0.0043 0.9909; 0.5094 0.0213 0.4913; 0.4889 0.2340 0.2268; 0.4864 0.2384 0.7548; 0.5145 0.5082 0.0061; 0.5125 0.7557 0.2626; 0.7379 0.0095 0.2436; 0.7346 0.0093 0.7370; 0.7678 0.2427 0.9965; 0.7710 0.2438 0.4986; 0.7380 0.5064 0.2504; 0.7363 0.5033 0.7524; 0.7623 0.7373 0.9939; 0.7635 0.7388 0.4950", "Gd": "0.2470 0.5198 0.2464; 0.4977 0.7547 0.7561", "O": "0.1405 0.1511 0.1395; 0.1109 0.1437 0.3820; 0.1261 0.1325 0.6301; 0.1237 0.1465 0.8717; 0.0658 0.4087 0.1737; 0.2085 0.4210 0.4393; 0.0833 0.3904 0.6635; 0.1814 0.4037 0.9247; 0.1289 0.6465 0.1133; 0.1101 0.6489 0.3793; 0.1295 0.6362 0.6257; 0.1119 0.6324 0.8682; 0.1341 0.8850 0.1839; 0.1803 0.9194 0.4362; 0.0733 0.8936 0.6619; 0.1797 0.8829 0.8937; 0.3851 0.0892 0.1285; 0.3683 0.1817 0.3819; 0.3802 0.1162 0.6213; 0.3658 0.1039 0.8734; 0.3315 0.3397 0.1621; 0.3356 0.3533 0.6655; 0.4351 0.3362 0.9292; 0.3945 0.6520 0.1298; 0.3705 0.6604 0.3836; 0.3652 0.6177 0.6385; 0.3626 0.5949 0.8873; 0.4113 0.9180 0.3474; 0.3332 0.8666 0.6482; 0.4160 0.8483 0.9433; 0.6322 0.1423 0.1158; 0.6135 0.1381 0.3639; 0.6335 0.1526 0.6163; 0.6164 0.1357 0.8678; 0.5600 0.4154 0.1897; 0.6837 0.3949 0.4188; 0.5763 0.4015 0.6988; 0.6796 0.4045 0.9384; 0.6432 0.6396 0.1305; 0.6226 0.6412 0.3748; 0.6453 0.6370 0.6273; 0.6195 0.6312 0.8868; 0.5920 0.8981 0.1455; 0.6634 0.8876 0.3932; 0.5828 0.9158 0.6377; 0.6648 0.8904 0.8908; 0.8766 0.1205 0.1338; 0.8613 0.1056 0.3784; 0.8852 0.1074 0.6255; 0.8569 0.1123 0.8680; 0.8187 0.3484 0.1718; 0.9419 0.3432 0.4244; 0.8263 0.3448 0.6718; 0.9326 0.3398 0.9236; 0.8861 0.6111 0.1237; 0.8682 0.6067 0.3728; 0.8881 0.6049 0.6217; 0.8644 0.5969 0.8762; 0.8471 0.8593 0.1544; 0.9257 0.8465 0.4081; 0.8255 0.8496 0.6525; 0.9107 0.8311 0.9005"}}, "notes_on_the_results": {"doubts": ["The cell that is listed as the polar phase is strongly distorted, and lies 30% of the way to the tetragonal phase. The other energies count from it.", "In LDA, the polar phase relaxed to a structure nearer to the tetragonal phase. It ended 0.33 Å rms from the pure tetragonal phase, with 4 atoms over 0.7 Å from its sites, and 24% of the way to the antipolar phase."]}, "run_times": ["one phase's search with PET-MAD, and its r²SCAN+rVV10 relaxations in our DFT code, 20 runs (94 atoms): 960 to 7,296 s each on 8 vCPUs (AMD EPYC, Intel Xeon).", "tighter r²SCAN+rVV10 relaxations of the phases in our DFT code, 12 runs (94 atoms): 62 to 164 s each on 8 vCPUs (AMD EPYC, Intel Xeon).", "r²SCAN+rVV10 single points in our DFT code, with a search for lower electronic states and Bader charges (94 atoms): 1,463 s on 8 vCPUs (Intel Xeon).", "the phases, bands and saddle relaxed again in r²SCAN, in our DFT code, with steps from PET-MAD (94 atoms): 187 s on 8 vCPUs (AMD EPYC).", "tighter r²SCAN relaxations of the phases in our DFT code (94 atoms): 153 s on 8 vCPUs (AMD EPYC).", "r²SCAN single points in our DFT code, with a search for lower electronic states (94 atoms): 761 s on 8 vCPUs (Intel Xeon).", "the phases, bands and saddle relaxed again in PBEsol, in our DFT code, with steps from PET-MAD (94 atoms): 217 s on 8 vCPUs (Intel Xeon).", "tighter PBEsol relaxations of the phases in our DFT code (94 atoms): 153 s on 8 vCPUs (AMD EPYC).", "PBEsol single points in our DFT code, with a search for lower electronic states (94 atoms): 327 s on 8 vCPUs (Intel Xeon).", "the phases, bands and saddle relaxed again in LDA, in our DFT code, with steps from PET-MAD (94 atoms): 383 s on 8 vCPUs (AMD EPYC).", "tighter LDA relaxations of the phases in our DFT code (94 atoms): 120 s on 8 vCPUs (AMD EPYC).", "LDA single points in our DFT code, with a search for lower electronic states (94 atoms): 109 s on 8 vCPUs (AMD EPYC).", "HSE06 single points in our DFT code, with a search for lower electronic states (94 atoms): 4,265 s on 16 vCPUs (Intel Xeon).", "r²SCAN+rVV10 single points in our DFT code, with a search for lower electronic states, 2 runs (94 atoms): 251 to 293 s each on 8 vCPUs (Intel Xeon)."]}